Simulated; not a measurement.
{"material": "amorphous SiO₂/largely crystalline HfO₂ with an oxide layer of 75% Dy and 25% Zr", "family": "dipole layers between amorphous silica and largely crystalline hafnia", "design": {"dopant": "Dy", "codopant": "Zr", "share": 25}, "added_cations_1e14_per_cm2": {"Dy": 5.44, "Zr": 1.81}, "method": "Learned potentials made this structure. NEP89 quenched the two films, and PET-MAD relaxed them, and then, with every mass set to 25 u, melted the middle of the stack at 5000 K, held it at 3200 K for 4.5 ps, cooled it to 1400 K in 9 ps and then to 100 K, and relaxed it. r²SCAN in our DFT code at 500 eV (PAW, Γ point, dipole correction) then relaxed it for up to 12 steps, towards 0.12 eV/Å. Atoms tagged 0 stayed where the potentials put them, and those tagged 2 moved as one body. The undoped stacks' and crystalline oxides' values were calculated beforehand in our DFT code, with the same PAW files. A threshold shift is the vacuum step of a blank, which is the same stack with a layer of HfO₂, less this stack's. The learned potential is poor for open 4f shells, so it melted Y in place of Dy, and only the DFT relaxation tells the two apart. There Dy is trivalent, with its 4f electrons held in the core, so their levels are left out of the gap.", "check_against_measurements": "This method missed its check: for six elements, differences between mean shifts were 0.32 V off, where 0.25 was allowed and predicting no change gives 0.44. That supports a large change's direction, and not its size. The other quantities are unchecked. Measured with Dy alone, in other stacks: about −0.25 V from a 1 nm cap, of which an unknown share reached the interface (Van Elshocht et al., Journal of Vacuum Science and Technology B 27, 209, 2009). No measured shift was compared for Zr.", "limits": "There is no silicon channel, gate metal or fixed charge, and the layer was put at the interface by hand. The potentials have no explicit long-range electrostatics. PET-MAD's energies favour large dipoles more than r²SCAN's do, so it probably exaggerates differences between layers. The slab's free faces can set its gap. The melt's height is fixed by an assumed volume for each oxide, which the added thickness mostly repeats.", "note": "This is one small glass. Its step scatters from glass to glass by 0.6 to 1.2 V, depending on the layer, so only the mean of many is a prediction. A state's shares are as our DFT code divides it among the atoms, and another division would give other shares.", "caution": "Some of these results are doubtful; see the notes after them.", "zero_of_the_shifts": "The blank only adds HfO₂ to HfO₂, which should shift nothing, yet its vacuum step lies 0.26 ± 0.05 V from that of the stack with no layer, for an unknown cause. So the zero of these shifts is unsure by about that much, and those from the blank were mostly more negative than the measured ones.", "threshold_shift_of_all_cells_V": {"mean": -0.361, "standard_error": 0.074, "cells": 127, "mean_from_the_stack_with_no_layer": -0.1}, "r2SCAN": {"vacuum_step_hafnia_less_silica_eV": -0.929, "slab_gap_eV": 4.503, "highest_filled_state_shares": {"O": 0.95, "Si": 0.01, "Hf": 0.03, "Dy": 0.01, "Zr": 0.0}, "lowest_empty_state_shares": {"O": 0.39, "Si": 0.0, "Hf": 0.61, "Dy": 0.0, "Zr": 0.0}, "threshold_shift_V": -0.242, "largest_force_left_eV_per_angstrom": 0.115, "dopants": {"Dy": {"effective_coordination_number": 5.45, "oxygen_bond_angstrom": 2.286, "share_of_its_oxygens_on_Si": 0.43, "share_of_its_oxygens_on_Hf": 0.64}, "Zr": {"effective_coordination_number": 4.94, "oxygen_bond_angstrom": 2.07, "share_of_its_oxygens_on_Si": 0.5, "share_of_its_oxygens_on_Hf": 0.4}}, "Si_O_Si_bridges": 41, "oxygens_on_one_Si": 14, "O_O_bonds": 0}, "structure_from_the_learned_potentials": {"cell_angstrom": [10.5, 10.5, 29.0], "elements": "O O O O O Si Si O O O O O O O Si O O Si O O O Si Si Si Si O O Si O O O Si O Si O O O O O O O Si O O O Si O Si O O Si Si O O Si O Si O O Si Si O O O Si O Si O O Si O Si Hf Hf Hf Hf Hf O O O O Hf O O Hf O Hf Hf Hf O O O O Hf O Hf O O O O O O O O O O O O O O O Hf Hf O Hf O Hf O O O Hf O Hf O O O O Hf O Hf O Hf Hf Hf O O O O O O O O O Hf O Dy O O O O O O O Zr Dy O Dy O Dy Dy O O Zr O Dy", "tags": "111011110011111000011110100010110000011011011000010000010010110001100001212121212122212122111222111222212211211212212212111122111111212212212211111111111111111111111", "positions_angstrom": [[3.292, 8.983, 13.241], [2.422, 7.365, 10.322], [2.033, 4.806, 10.167], [6.349, 4.383, 5.81], [6.893, 8.892, 9.482], [3.514, 4.566, 13.331], [1.993, 6.095, 11.204], [4.583, 5.11, 14.422], [3.03, 7.819, 6.162], [0.044, 4.913, 8.54], [9.387, 8.81, 10.243], [8.329, 1.014, 11.417], [5.208, 8.456, 11.515], [7.916, 3.55, 12.064], [4.013, 9.538, 11.898], [4.617, 9.996, 6.33], [5.6, 1.878, 5.816], [1.66, 4.864, 8.597], [2.139, 3.711, 7.564], [3.187, 5.753, 12.266], [9.11, 2.765, 14.233], [7.99, 2.553, 10.818], [2.498, 8.737, 9.504], [7.954, 4.515, 6.074], [8.384, 4.019, 13.557], [3.749, 8.804, 8.511], [10.024, 2.492, 7.496], [2.183, 3.877, 5.943], [6.613, 2.644, 10.005], [4.959, 3.397, 7.889], [9.609, 9.69, 12.636], [9.444, 10.276, 11.146], [3.728, 3.622, 5.514], [8.817, 10.15, 6.21], [9.662, 0.844, 5.478], [1.021, 2.878, 5.348], [1.15, 9.013, 8.509], [4.304, 3.22, 12.698], [6.255, 6.635, 9.536], [2.187, 6.271, 8.001], [0.586, 6.487, 11.883], [3.784, 1.91, 11.761], [5.723, 0.973, 8.289], [9.306, 5.363, 13.617], [2.916, 9.771, 10.69], [6.803, 7.678, 8.361], [1.872, 5.429, 5.535], [10.202, 9.527, 8.993], [5.679, 7.827, 7.192], [4.661, 0.542, 12.121], [5.149, 3.364, 6.262], [10.038, 2.383, 5.868], [9.385, 9.998, 7.711], [8.171, 4.303, 7.69], [5.798, 0.552, 6.707], [4.078, 2.233, 10.17], [9.48, 3.697, 8.438], [8.848, 3.365, 5.328], [10.449, 0.361, 10.0], [4.233, 8.568, 6.997], [6.479, 7.815, 10.704], [9.179, 3.064, 9.872], [7.244, 10.468, 6.327], [8.555, 5.945, 5.558], [9.135, 7.288, 6.277], [2.313, 1.655, 12.332], [5.306, 2.328, 9.097], [8.223, 7.359, 7.636], [0.26, 7.228, 6.454], [1.817, 6.752, 6.49], [8.934, 8.699, 5.475], [10.5, 1.621, 16.539], [0.926, 1.346, 23.236], [4.82, 4.817, 19.572], [3.52, 3.096, 22.151], [10.335, 1.298, 19.54], [8.768, 6.596, 22.128], [3.685, 3.094, 20.002], [2.404, 4.844, 21.855], [9.268, 8.125, 17.879], [7.649, 4.846, 21.843], [10.314, 4.856, 19.401], [4.891, 3.1, 23.624], [7.333, 10.09, 23.661], [6.185, 1.344, 23.247], [2.391, 6.769, 15.932], [3.521, 6.597, 22.148], [7.612, 2.98, 18.281], [8.766, 10.095, 22.127], [2.077, 3.093, 23.672], [0.9, 3.136, 19.342], [2.814, 10.144, 16.037], [3.712, 1.283, 18.077], [6.186, 4.845, 23.244], [10.135, 3.095, 23.603], [0.93, 4.843, 23.238], [4.101, 10.052, 19.919], [7.0, 4.417, 14.305], [2.08, 4.132, 13.969], [4.93, 1.352, 21.666], [4.931, 8.346, 21.664], [7.334, 6.596, 23.659], [2.076, 6.596, 23.665], [8.607, 4.85, 18.225], [7.65, 8.345, 21.84], [10.178, 1.349, 21.646], [6.148, 6.337, 19.448], [8.934, 2.922, 19.986], [10.178, 8.35, 21.648], [8.987, 6.715, 20.021], [0.82, 2.963, 16.077], [6.187, 8.343, 23.243], [10.44, 8.455, 19.532], [7.334, 3.097, 23.661], [0.929, 8.347, 23.235], [10.492, 7.471, 14.653], [3.519, 10.099, 22.147], [4.89, 10.099, 23.619], [3.79, 8.329, 17.925], [2.075, 10.096, 23.668], [2.321, 6.639, 18.079], [9.16, 10.133, 19.967], [5.001, 1.511, 19.564], [10.476, 0.69, 15.225], [10.136, 6.597, 23.602], [4.89, 6.597, 23.624], [7.715, 6.742, 16.327], [5.026, 8.179, 19.513], [6.551, 8.612, 18.325], [5.535, 3.182, 15.245], [3.667, 6.62, 19.986], [7.776, 6.81, 18.367], [8.767, 3.096, 22.128], [2.546, 10.059, 18.191], [2.402, 1.348, 21.853], [10.178, 4.844, 21.65], [6.526, 1.13, 18.306], [2.405, 8.349, 21.855], [4.928, 4.85, 21.665], [1.229, 10.191, 19.8], [10.134, 10.101, 23.601], [7.649, 1.345, 21.85], [0.981, 6.56, 19.663], [9.049, 8.206, 15.834], [5.23, 8.351, 15.39], [2.046, 1.807, 14.455], [6.187, 3.292, 19.676], [7.996, 7.979, 14.103], [8.126, 9.957, 15.882], [6.41, 1.388, 15.012], [3.638, 4.982, 17.968], [9.229, 1.846, 17.541], [3.667, 2.623, 15.675], [3.272, 8.45, 15.187], [8.445, 0.732, 14.114], [1.282, 8.448, 17.942], [0.748, 5.351, 15.232], [7.594, 7.258, 11.728], [6.39, 6.595, 14.577], [2.475, 3.124, 17.715], [6.281, 3.71, 16.958], [1.013, 0.992, 17.689], [9.423, 7.35, 12.744], [0.893, 5.213, 17.526], [6.148, 10.177, 16.617]]}, "structure_after_r2SCAN": {"cell_angstrom": [10.5, 10.5, 29.0], "elements": "O O O O O Si Si O O O O O O O Si O O Si O O O Si Si Si Si O O Si O O O Si O Si O O O O O O O Si O O O Si O Si O O Si Si O O Si O Si O O Si Si O O O Si O Si O O Si O Si Hf Hf Hf Hf Hf O O O O Hf O O Hf O Hf Hf Hf O O O O Hf O Hf O O O O O O O O O O O O O O O Hf Hf O Hf O Hf O O O Hf O Hf O O O O Hf O Hf O Hf Hf Hf O O O O O O O O O Hf O Dy O O O O O O O Zr Dy O Dy O Dy Dy O O Zr O Dy", "tags": "111011110011111000011110100010110000011011011000010000010010110001100001212121212122212122111222111222212211211212212212111122111111212212212211111111111111111111111", "positions_angstrom": [[3.183, 9.045, 13.125], [2.423, 7.409, 10.279], [2.036, 4.817, 10.157], [6.349, 4.383, 5.81], [6.91, 8.868, 9.502], [3.474, 4.636, 13.21], [2.001, 6.137, 11.149], [4.515, 5.223, 14.298], [3.03, 7.819, 6.162], [0.044, 4.913, 8.54], [9.408, 8.816, 10.276], [8.296, 1.008, 11.337], [5.143, 8.49, 11.475], [7.904, 3.444, 12.12], [3.963, 9.605, 11.834], [4.617, 9.996, 6.33], [5.6, 1.878, 5.816], [1.66, 4.864, 8.597], [2.139, 3.711, 7.564], [3.236, 5.85, 12.158], [9.011, 3.01, 14.394], [7.96, 2.562, 10.797], [2.49, 8.775, 9.482], [7.954, 4.515, 6.074], [8.309, 4.166, 13.54], [3.749, 8.804, 8.511], [10.024, 2.492, 7.496], [2.183, 3.877, 5.943], [6.584, 2.674, 9.999], [4.959, 3.397, 7.889], [9.724, 9.82, 12.592], [9.475, 10.339, 11.115], [3.728, 3.622, 5.514], [8.817, 10.15, 6.21], [9.662, 0.844, 5.478], [1.021, 2.878, 5.348], [1.15, 9.013, 8.509], [4.282, 3.292, 12.584], [6.198, 6.631, 9.497], [2.187, 6.271, 8.001], [0.59, 6.522, 11.811], [3.762, 1.961, 11.698], [5.723, 0.973, 8.289], [9.232, 5.496, 13.44], [2.881, 9.85, 10.623], [6.803, 7.678, 8.361], [1.872, 5.429, 5.535], [10.202, 9.527, 8.993], [5.679, 7.827, 7.192], [4.646, 0.59, 12.064], [5.149, 3.364, 6.262], [10.038, 2.383, 5.868], [9.385, 9.998, 7.711], [8.171, 4.303, 7.69], [5.798, 0.552, 6.707], [4.043, 2.24, 10.104], [9.48, 3.697, 8.438], [8.848, 3.365, 5.328], [10.442, 0.393, 9.936], [4.233, 8.568, 6.997], [6.394, 7.787, 10.687], [9.162, 3.093, 9.88], [7.244, 10.468, 6.327], [8.555, 5.945, 5.558], [9.135, 7.288, 6.277], [2.29, 1.686, 12.232], [5.295, 2.33, 9.083], [8.223, 7.359, 7.636], [0.26, 7.228, 6.454], [1.817, 6.752, 6.49], [8.934, 8.699, 5.475], [10.389, 1.827, 16.269], [0.799, 1.49, 22.904], [4.767, 4.938, 19.213], [3.394, 3.241, 21.819], [10.215, 1.441, 19.229], [8.642, 6.74, 21.796], [3.578, 3.244, 19.652], [2.277, 4.989, 21.523], [9.143, 8.289, 17.6], [7.522, 4.991, 21.511], [10.184, 5.012, 19.093], [4.764, 3.245, 23.292], [7.206, 10.235, 23.329], [6.058, 1.489, 22.915], [2.283, 6.855, 15.664], [3.394, 6.742, 21.816], [7.496, 3.139, 18.042], [8.64, 10.24, 21.795], [1.951, 3.238, 23.34], [0.772, 3.283, 19.084], [2.692, 10.327, 15.736], [3.603, 1.411, 17.782], [6.059, 4.99, 22.912], [10.009, 3.24, 23.271], [0.803, 4.988, 22.906], [3.97, 10.177, 19.588], [6.908, 4.641, 14.172], [2.018, 4.198, 13.752], [4.804, 1.497, 21.333], [4.804, 8.491, 21.332], [7.208, 6.74, 23.326], [1.949, 6.741, 23.332], [8.493, 4.998, 17.894], [7.523, 8.49, 21.508], [10.051, 1.494, 21.314], [6.035, 6.494, 19.102], [8.81, 3.083, 19.675], [10.052, 8.494, 21.316], [8.852, 6.849, 19.688], [0.792, 3.111, 15.841], [6.06, 8.488, 22.91], [10.324, 8.604, 19.224], [7.207, 3.242, 23.328], [0.803, 8.491, 22.903], [10.422, 7.587, 14.421], [3.392, 10.244, 21.815], [4.763, 10.244, 23.287], [3.674, 8.473, 17.544], [1.948, 10.241, 23.336], [2.199, 6.761, 17.802], [9.03, 10.286, 19.639], [4.892, 1.649, 19.257], [10.394, 0.855, 14.982], [10.01, 6.742, 23.27], [4.763, 6.742, 23.292], [7.649, 6.953, 15.972], [4.898, 8.314, 19.172], [6.427, 8.766, 18.012], [5.439, 3.422, 15.139], [3.559, 6.76, 19.646], [7.66, 6.952, 18.016], [8.64, 3.241, 21.796], [2.424, 10.216, 17.9], [2.276, 1.493, 21.521], [10.051, 4.989, 21.318], [6.425, 1.298, 18.01], [2.278, 8.494, 21.522], [4.802, 4.995, 21.333], [1.109, 10.334, 19.5], [10.007, 10.246, 23.269], [7.522, 1.49, 21.517], [0.859, 6.716, 19.379], [9.002, 8.42, 15.576], [5.205, 8.515, 15.108], [2.049, 1.764, 14.357], [6.102, 3.398, 19.479], [7.998, 8.295, 13.837], [8.061, 10.169, 15.67], [6.369, 1.642, 14.868], [3.508, 5.13, 17.67], [9.12, 2.025, 17.267], [3.609, 2.763, 15.495], [3.229, 8.543, 15.067], [8.365, 0.974, 13.96], [1.168, 8.593, 17.628], [0.667, 5.406, 14.98], [7.403, 7.151, 11.775], [6.373, 6.856, 14.146], [2.375, 3.27, 17.504], [6.046, 3.998, 16.903], [0.895, 1.147, 17.41], [9.437, 7.489, 12.583], [0.772, 5.342, 17.265], [6.076, 10.352, 16.347]]}, "notes_on_the_results": {"known_limit": "Where our DFT code holds a lanthanide's 4f shell in the core, it uses pslibrary's PAW files with an added f projector. That projector was set by agreement with VASP, so a repeat in VASP isn't wholly independent. "}, "run_times": ["melt and quench of 2 cells with the learned potential PET-MAD, 64 runs (165 atoms): 3,005 to 5,240 s each on 4 vCPUs (AMD EPYC).", "r²SCAN relaxation in our DFT code, 128 runs (165 atoms): 149 to 958 s each on 16 vCPUs (AMD EPYC, Intel Xeon).", "HSE06 single point in our DFT code, 4 runs (165 atoms): 611 to 1,019 s each on 16 vCPUs (AMD EPYC, Intel Xeon)."]}